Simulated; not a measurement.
{"step": "Ru(Me-amd)2(CO)2* + O* → Ru(Me-amd)(CO)2* + CH3NC(CH3)(O)NCH3*", "abbreviations": {"Me-amd": "N,N'-dimethylacetamidinate, C4H9N2"}, "face": "Ru(10-15)", "about": "Part of a network of reactions for the thermal atomic layer deposition of Ru on itself. The slab was cut from the crystal at rev-vdW-DF2's lattice (a = 2.711, c = 4.276 Å), and is 7.2 Å thick, with its lowest 50% of atoms held. It has narrow (0001) terraces, between steps of both close-packed sorts. In rev-vdW-DF2's tests of this slab with Cl, CO and an adatom, a finer k-mesh than the energies' moved an energy of adsorption by up to 0.01 eV (0.6%), a wider cell (where the site was the same) by 0.01 eV (0.6%), and more held layers by 0.13 eV (7.0%), where the percentages are of those energies' mean size.", "method": "Plane-wave PAW DFT in our DFT code. rev-vdW-DF2 made the structures and vibrations, from starts that learned potentials proposed, and r²SCAN+rVV10, optB88-vdW and RPBE are single points on those structures. optB88-vdW is close kin to rev-vdW-DF2, so their agreement shows little, and RPBE has no dispersion, so it binds large fragments too weakly. A star marks what is adsorbed. Each fragment is alone in its cell on a clean face, where a film that grows is crowded and rough. Energies are electronic, with no zero-point energy unless they say so. The slab is Ru100, with its lowest 50 atoms held, in a cell of 1.69 nm² by 25 Å, with a dipole correction. Its k-mesh is 2×2 shifted for structures and 2×2 shifted for energies, which are extrapolated from a Gaussian smearing of 0.2 eV. Each energy had a search for lower electronic states. rev-vdW-DF2's also tested for a magnet, and the other methods have spin only where it found one. Wavenumbers are with the slab held still, so by the reduced mass the stretch of a bond to one of its atoms is too low, by up to about half where that atom is much the lighter. Reactants and products are each at their lowest found, and apart, from runs that aren't among those timed here. For a metal complex that any cycle doses, a whole silane, H2, O2, O3 and N2O, that is only among the forms in which it lands from the gas. Atoms count as bonded within 1.22 times the sum of their covalent radii plus 0.1 Å, and hollows of different stacking aren't told apart.", "search": "The learned potential PET-MAD began 64 scans, and refined the lowest. Another learned potential climbed from 32 copies of the lowest tops. DFT tried 2 of the lowest paths, and a lower one may exist. Moves between sites and conformers are taken to be faster than the step. One calculator jumped between all these structures, which is the likely cause of any warning on its trajectory's energy.", "known_errors": ["Against 15 barriers of small molecules on Ru, Rh, Ir and NiAl, derived from measurements (three are those of functionals that match molecular beams, one of them RPBE), the mean absolute error was 0.41 eV (46% of the mean size) in rev-vdW-DF2, 0.50 (55%) in r²SCAN+rVV10, 0.35 (39%) in optB88-vdW and 0.16 (18%) in RPBE. On average rev-vdW-DF2 put the 7 from the gas 0.56 eV (77%) too low, the 5 splittings on the surface 0.29 eV (31%) too low and the 3 recombinations 0.28 eV (22%) too high. In rev-vdW-DF2, 29 differences between them of over 0.2 eV (0.87 on average) were 58% off, and 86% had the right sign. So rev-vdW-DF2 missed our pass mark (0.2 eV and 25%, with differences under 50% off and 85% right in sign). RPBE met it. Trends between faces are barely tested. No measured case had a halogen, a precursor or a large ligand, or was on Mo or a silicide.", "In all 26 whole reactions that were checked against tabulated enthalpies (of metal halides, carbonyls and RuO₄), all four methods put the way from the gaseous precursor to the film too far uphill, by a mean 1.6 to 1.9 eV a molecule (47% to 57% of the mean size). Their spread doesn't show this error, and how it's shared among the steps is unknown.", "A random 162 steps were searched again on PET-MAD alone, about three times as hard and from another seed. In rev-vdW-DF2 its top was over 0.1 eV lower (about 14% of a typical barrier) in 24, and that much higher in 11. Only 10 of the lower ones were converged saddles that lead to the products, and those were at most 0.5 eV lower.", "As a test of the program alone, VASP made r²SCAN+rVV10 single points on the same structures for 1099 steps of smaller fragments without spin. Its barriers differed from our DFT code's by a mean 0.004 eV (0.6% of their mean size), and by at most 0.03."], "outcome": "On the lowest proposed path DFT couldn't converge this step's saddle, so the barrier is only an estimate, which may be too high or too low. The top is no stationary point: DFT relaxed it with its reacting coordinates held where PET-MAD's path was highest, and with springs on any other bond within the adsorbate that was about to part. ", "reaction_energy_eV": {"rev-vdW-DF2": -0.19, "r²SCAN+rVV10": -0.32, "optB88-vdW": -0.12, "RPBE": 0.12, "range": "0.44 eV, 235% of their mean size (0.20 eV without RPBE)", "signs": "differ, but only by RPBE's"}, "in_rev-vdW-DF2": {"apart": {"Ru(Me-amd)2(CO)2*": "Ru to 2 Ru; N to 1 Ru (×3); C to 1 Ru (×3); N to 2 Ru; O to 1 Ru", "O*": "O to 2 Ru", "Ru(Me-amd)(CO)2*": "Ru to 5 Ru; N to 1 Ru (×2); C to 1 Ru (×2)", "CH3NC(CH3)(O)NCH3*": "N to 2 Ru (×2); O to 1 Ru"}, "at_the_top": {"bonds_to_the_slab_Å": {"Ru1–Ru(s)": [2.7, 2.78, 3.0, 3.02], "N6–Ru(s)": [2.09], "N12–Ru(s)": [2.1], "N21–Ru(s)": [2.24], "N27–Ru(s)": [2.04], "C32–Ru(s)": [2.06], "O33–Ru(s)": [2.33], "O36–Ru(s)": [1.99, 2.14, 2.26]}, "own_bonds_Å": {"C2–N6": 1.46, "N6–C7": 1.38, "C7–C8": 1.51, "C7–N12": 1.38, "N12–C13": 1.45, "Ru1–N21": 2.36, "C17–N21": 1.48, "N21–C22": 1.39, "C22–C23": 1.51, "C22–N27": 1.31, "N27–C28": 1.47, "Ru1–C32": 1.92, "C32–O33": 1.24, "Ru1–C34": 1.89, "C34–O35": 1.16}, "bader_charge_e": -1.8, "bader_charges_e": {"Ru1": 0.5, "C2": 0.33, "N6": -1.01, "C7": 0.94, "C8": 0.03, "N12": -0.99, "C13": 0.32, "C17": 0.29, "N21": -1.0, "C22": 0.97, "C23": 0.02, "N27": -1.12, "C28": 0.31, "C32": 0.54, "O33": -1.12, "C34": 0.88, "O35": -1.14, "O36": -0.86}, "work_function_eV": {"clean": 4.87, "with_it": 4.06}, "d_band_centre_of_the_bonded_atoms_when_clean_eV": -1.46, "largest_move_of_a_slab_atom_Å": 0.19, "wavenumbers_cm-1": "291i 46 62 70 82 92 95 97 106 115 126 134 149 153 167 168 174 199 207 213 215 222 228 235 247 256 260 266 279 338 351 356 364 387 398 409 441 443 452 463 471 499 527 537 555 564 614 614 773 799 912 947 993 998 1005 1022 1050 1062 1069 1073 1078 1099 1103 1113 1120 1136 1242 1269 1285 1347 1348 1364 1376 1379 1386 1394 1397 1409 1409 1415 1419 1423 1428 1437 1437 1450 1457 1469 1511 1915 2791 2847 2863 2865 2907 2919 2927 2935 2942 2947 2966 2987 2989 2992 3025 3027 3057 3070"}}, "notes": ["Ru(Me-amd)2(CO)2* is taken as it lands from the gas, with no full bond from its Ru to the slab. A form with one may be much lower, and may be the one in which it lands on another face.", "Whatever has over nine atoms other than H is in a wider cell than the rest. Each energy is taken against its own cell's clean slab.", "Past the top further bonds part, to give Ru(CO)2* + CH3NC(CH3)(O)NCH3* + Me-amd*, so the path doesn't end at the equation's products, and any backward rate follows only from detailed balance."], "run_times": ["a search for a fragment's poses with the learned potential PET-MAD (135 atoms): 2,408 s on 16 vCPUs (AMD EPYC).", "a search for a step's saddles with the learned potential PET-MAD (136 atoms): 7,152 s on 16 vCPUs (Intel Xeon).", "rev-vdW-DF2 search for a saddle and its ends in our DFT code, with the learned potential PET-MAD choosing the steps (136 atoms): 19,436 s on 16 vCPUs (Intel Xeon).", "rev-vdW-DF2 relaxation of a slab in our DFT code (100 atoms): 60 s on 16 vCPUs (AMD EPYC).", "rev-vdW-DF2 single point on a slab in our DFT code, with a search for lower electronic states, 3 runs (100 to 136 atoms): 44 to 1,525 s each on 16 vCPUs (AMD EPYC, Intel Xeon).", "r²SCAN+rVV10 single point on a slab in our DFT code, with a search for lower electronic states, 2 runs (100 to 136 atoms): 226 to 394 s each on 16 vCPUs (AMD EPYC).", "optB88-vdW single point on a slab in our DFT code, with a search for lower electronic states, 2 runs (100 to 136 atoms): 54 to 449 s each on 16 vCPUs (AMD EPYC, Intel Xeon).", "RPBE single point on a slab in our DFT code, with a search for lower electronic states, 2 runs (100 to 136 atoms): 59 to 69 s each on 16 vCPUs (AMD EPYC, Intel Xeon).", "searches for saddles and their ends with a learned potential, and not DFT (136 atoms): 30 s on one shared H100.", "rev-vdW-DF2 force constants of an adsorbate by finite differences in our DFT code, 6 runs (136 atoms): 1,336 to 5,356 s each on 16 vCPUs (AMD EPYC, Intel Xeon)."]}